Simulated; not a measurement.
{"formula": "Ba3TiMo2O9", "space_group": "C2", "property": "electric field gradients and quadrupole couplings", "method": {"name": "r²SCAN+U (U = 1.4 eV on Ti and 2.7 eV on Mo)", "program": "dft", "known_error": "In our tests on 74 crystals, none a known magnet or with a U, 83 quadrupole couplings lay typically 10% from the measured ones, but small ones can be far off, and in four salts with nearly degenerate d orbitals Fe's Mössbauer splittings were mostly 1.6 to 3 times too large."}, "notes": ["The gradients are for atoms at rest. Vzz is the tensor's principal value of largest size. A coupling is the size of eQVzz/h, for the isotope's tabulated quadrupole moment Q (Stone, IAEA, INDC(NDS)-0833, 2021). A site's number counts its element's sites in the structure's order.", "The gradients are those of the magnetic state, whose order, uneven filling of the orbitals or slight distortion can give a site a gradient or an asymmetry that the structure's symmetry forbids. Where it makes a site's atoms differ, the largest is given. An NQR line leaves out the hyperfine field of that order, which would split it.", "The remaining notes are on the crystal's structure and ground state.", "The gap in r²SCAN+U may be too narrow, but a U on Mo or W can also open a gap in a crystal that is really a metal.", "r²SCAN+U can choose the wrong magnetic order, or give one to a crystal that really has none.", "With a U, an order of the d orbitals can distort a crystal far more than it really does."], "caution": "Some of these results are doubtful; see the notes after them.", "values": {"sites": {"Ba1": {"Vzz_1e21_V_per_m2": -2.02, "asymmetry": 0.75, "isotope": "137Ba", "quadrupole_coupling_size_MHz": 11.5, "highest_NQR_line_MHz": 6.27}, "Ba2": {"Vzz_1e21_V_per_m2": -1.55, "asymmetry": 0.53, "isotope": "137Ba", "quadrupole_coupling_size_MHz": 8.82, "highest_NQR_line_MHz": 4.61}, "Ti": {"Vzz_1e21_V_per_m2": 0.74, "asymmetry": 0.04, "Vzz_axis": "towards a neighbouring O", "isotope": "49Ti", "quadrupole_coupling_size_MHz": 4.45, "highest_NQR_line_MHz": 0.953}, "Mo": {"Vzz_1e21_V_per_m2": -6.95, "asymmetry": 0.47, "isotope": "95Mo", "quadrupole_coupling_size_MHz": 3.7, "highest_NQR_line_MHz": 1.07}, "O1": {"Vzz_1e21_V_per_m2": 3.58, "asymmetry": 0.01, "isotope": "17O", "quadrupole_coupling_size_MHz": 2.22, "highest_NQR_line_MHz": 0.665}, "O2": {"Vzz_1e21_V_per_m2": 4.47, "asymmetry": 0.22, "isotope": "17O", "quadrupole_coupling_size_MHz": 2.77, "highest_NQR_line_MHz": 0.822}, "O3": {"Vzz_1e21_V_per_m2": 3.9, "asymmetry": 0.9, "isotope": "17O", "quadrupole_coupling_size_MHz": 2.41, "highest_NQR_line_MHz": 0.648}, "O4": {"Vzz_1e21_V_per_m2": 3.59, "asymmetry": 0.63, "isotope": "17O", "quadrupole_coupling_size_MHz": 2.22, "highest_NQR_line_MHz": 0.625}, "O5": {"Vzz_1e21_V_per_m2": 5.51, "asymmetry": 0.66, "isotope": "17O", "quadrupole_coupling_size_MHz": 3.41, "highest_NQR_line_MHz": 0.955}}}, "structure": {"cell": {"a": 9.876, "b": 5.768, "c": 7.028, "beta": 90.88}, "sites": [["Ba", "2a", 0, 0, 0], ["Ba", "4c", 0.1673, 0.4999, 0.6651], ["Ti", "2b", 0, 0.9935, 0.5], ["Mo", "4c", 0.1663, 0.5, 0.1687], ["O", "2a", 0, 0.4981, 0], ["O", "4c", 0.0802, 0.7621, 0.34], ["O", "4c", 0.0821, 0.2521, 0.3349], ["O", "4c", 0.1664, 0.0037, 0.6644], ["O", "4c", 0.248, 0.7443, 0.0032]], "relaxed_in": "r²SCAN+U (U = 1.4 eV on Ti and 2.7 eV on Mo)", "starting_structure": "a guess, made by putting other elements into another crystal's structure, and relaxing or resizing it with learned potentials"}, "ground_state": {"method": "r²SCAN+U", "program": "dft", "energy_above_hull_meV_per_atom": 0, "magnetic_order": "antiferromagnetic"}, "notes_on_the_results": {"notes": ["Where the asymmetry is near 1, Vzz's sign and axis say little.", "The remaining notes are on the crystal's structure and ground state.", "The crystal's relaxation began in space group P-3m1 with 15 atoms in the primitive cell, and didn't keep that symmetry.", "The electrons with a U may settle in several states, and this is the lowest that a search found in this cell."]}, "run_times": {"this_property": ["r²SCAN+U single point with electric field gradients (30 atoms, 108 k-points, spin-polarised): 97 s on 16 vCPUs (AMD EPYC)."]}}